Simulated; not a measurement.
{"formula": "Ti2Co2Ag", "space_group": "P4/mbm", "property": "magnetocrystalline anisotropy and orbital moments", "method": {"name": "r²SCAN with spin–orbit coupling, in the projected form, by second variation, summed by tetrahedra, without the spins' canting", "program": "dft", "known_error": "On 20 ferromagnetic metals in our tests, given their measured structures and orders, it had the measured easy direction for 16 and the anisotropy constant within a factor of two for 10, but another order can reverse its sign. r²SCAN has no unique form for spins that can tilt. On 60 random magnets with small cells, in the DFT code but with smearing, older PAW data and coarser k-meshes, the spin–orbit part in its multicollinear form, which we trust less, differed from the projected form's by a median of 21%, and had the other sign for 6."}, "notes": ["The anisotropy is for 0 K, and includes the dipolar energy. We haven't tested the orbital moments against measurements.", "The remaining notes are on the crystal's structure and ground state.", "r²SCAN puts the magnetic metals Cr, Fe and Co too low in energy beside many of their compounds, so one that has been made can seem unstable, most of all where that element is among its competing phases."], "caution": "The crystal's structure or ground state is in some doubt; see the notes after the results.", "structure": {"cell": {"a": 6.944, "c": 2.876}, "sites": [["Ti", "4g", 0.1593, 0.6593, 0], ["Co", "4h", 0.3658, 0.8658, 0.5], ["Ag", "2b", 0, 0, 0.5]], "relaxed_in": "r²SCAN", "starting_structure": "a calculated one from the Alexandria database"}, "values": {"anisotropy_constant_MJ_per_m3": 0.27, "anisotropy_energy_meV_per_magnetic_atom": 0.058, "easy_axis": "c", "direction_is_clear_of_the_k_point_error": true, "orbital_moments_μB": {"spins along c": {"Ti": -0.004, "Co": 0.031}, "spins along a": {"Ti": -0.003, "Co": 0.026}}}, "ground_state": {"method": "r²SCAN", "program": "dft", "energy_above_hull_meV_per_atom": 194, "magnetic_order": "antiferromagnetic"}, "notes_on_the_results": {"notes": ["In the calculated order, spins are parallel out to 2.88 Å, and opposed in all of the Co–Co pairs at 3.83 Å and in none at 3.90 Å. The real crystal's pattern can be another.", "Spin–orbit coupling is added to the collinear state by second variation. In r²SCAN the spin moments within atomic spheres are Ti ±0.08, Co ±0.73 μB.", "The easy axis is c. Spins at right angles to it, along a, cost 0.058 meV per magnetic atom more, so K = 0.266 MJ/m³, to within about 0.048 from the k-points and how they are summed.", "In meV per magnetic atom, the energy along a less that along c is made of +0.044 from spin–orbit coupling in second variation with smearing, +0.011 from removing the smearing and +0.002 from the dipolar fields between the atoms (without a sample's shape). Half the change in each element's spin–orbit energy is Ti −0.014, Co +0.002, Ag +0.058. That splits what two elements cause together equally between them, and would add up to the first part if second order were exact.", "Orbital moments are means over a site's atoms, projected on orthogonalised (Löwdin) atomic orbitals, in second variation, and positive where parallel to the atom's spin.", "The dipolar part is summed over the spin density of the run without spin–orbit coupling. It leaves out each atom's field on itself, taking an atom to be all the points that lie nearest to it.", "In its projected form, r²SCAN sees the spin density only along the direction that is being tested, so a tilt of the spins away from that direction has no exchange field. Symmetry lets the spins cant when they lie along some of these directions. The projected form leaves out the energy of that canting, which can exceed the whole anisotropy, and reverse its sign.", "The finest k-mesh has 2,048 points. The directions' energies are summed on it by tetrahedra, which have no smearing but converge more slowly with the k-mesh. The density, the spin and orbital moments and the elements' shares have a Gaussian smearing of 0.1 eV. The PAW data and the cutoff, of 561 eV, are the defaults of the DFT code.", "The remaining notes are on the crystal's structure and ground state.", "DFT often gives a metal weak moments that the real one lacks, so this one's may not be real."]}, "run_times": {"this_property": ["r²SCAN single point (10 atoms, 256 k-points, spin-polarised): 40 s on 4 vCPUs (Intel Xeon).", "NumPy and SciPy, dipolar sum over the spin density: 6 s on 4 vCPUs (Intel Xeon).", "r²SCAN single point with force-theorem magnetic anisotropy, continued from the converged state (10 atoms, 256 k-points, 2,048-point k-mesh for the non-self-consistent bands, spin-polarised): 4.6 min on 4 vCPUs (Intel Xeon).", "Together these used 22 vCPU-minutes."]}}